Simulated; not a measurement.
{"formula": "C9H12N4O4S", "space_group": "P-1", "property": "effective masses", "method": {"name": "r²SCAN+rVV10 without spin–orbit coupling or phonons, as the bare bands' conductivity masses, averaged over each edge's carriers at 300 K", "program": "The DFT code and BoltzTraP2 26.3.1"}, "notes": ["A carrier's mass is the harmonic mean over directions.", "The distance to the next band is the least at one k-point, among the states within 0.1 eV of the edge.", "Values are capped at 50 mₑ. A heavier mass is only rough, and the interpolation's noise can make it far too light.", "Coordinates of k are in the reciprocal axes of the conventional cell.", "The remaining notes are on the crystal's structure and ground state.", "In a crystal of molecules, the gap in r²SCAN+rVV10 was typically 35 to 45% narrower than by G₀W₀ in our tests."], "structure": {"cell": {"a": 7.773, "b": 8.744, "c": 9.43, "alpha": 65.66, "beta": 83.31, "gamma": 81.8}, "sites": [["C", "2i", 0.1363, 0.3612, 0.4248], ["C", "2i", 0.1785, 0.275, 0.9504], ["C", "2i", 0.2324, 0.8719, 0.1038], ["C", "2i", 0.2879, 0.5121, 0.7187], ["C", "2i", 0.2897, 0.9554, 0.474], ["C", "2i", 0.2891, 0.5451, 0.2047], ["C", "2i", 0.2949, 0.9926, 0.9625], ["C", "2i", 0.3052, 0.7197, 0.0984], ["C", "2i", 0.353, 0.7723, 0.5168], ["H", "2i", 0.0142, 0.3721, 0.4907], ["H", "2i", 0.1151, 0.5289, 0.8935], ["H", "2i", 0.128, 0.2853, 0.3594], ["H", "2i", 0.1464, 0.8918, 0.1937], ["H", "2i", 0.1504, 0.9786, 0.4563], ["H", "2i", 0.242, 0.3082, 0.503], ["H", "2i", 0.3136, 0.9928, 0.5665], ["H", "2i", 0.327, 0.7258, 0.4313], ["H", "2i", 0.3476, 0.2234, 0.795], ["H", "2i", 0.358, 0.0324, 0.3653], ["H", "2i", 0.4724, 0.6742, 0.9199], ["H", "2i", 0.4917, 0.745, 0.5355], ["O", "2i", 0.1649, 0.5316, 0.3181], ["O", "2i", 0.2601, 0.679, 0.6641], ["O", "2i", 0.3816, 0.4321, 0.6541], ["O", "2i", 0.3775, 0.4245, 0.1905], ["N", "2i", 0.1935, 0.4437, 0.859], ["N", "2i", 0.2745, 0.1674, 0.8971], ["N", "2i", 0.3972, 0.9211, 0.8766], ["N", "2i", 0.402, 0.7561, 0.962], ["S", "2i", 0.0461, 0.2246, 0.1119]], "relaxed_in": "r²SCAN+rVV10", "starting_structure": "a measured one from the Crystallography Open Database"}, "values": {"electron_mass_mₑ": 6.9, "electron_masses_by_direction_mₑ": {"at 16° from b": 2.8, "at 8° from a": 13, "normal to the ab plane": "over 50"}, "electron_density_of_states_mass_mₑ": 8.3, "effective_density_of_conduction_states_at_300_K_per_cm3": 6e+20, "conduction_bottom_at": "zone-boundary point k = (0.5, 0, 0.5)", "distance_to_the_next_conduction_band_eV": 0.09, "hole_mass_mₑ": 11, "hole_masses_by_direction_mₑ": {"at 5° from [110]": 4.9, "at 12° from [1−10]": 14, "normal to the ab plane": "over 50"}, "hole_density_of_states_mass_mₑ": 12, "effective_density_of_valence_states_at_300_K_per_cm3": 1e+21, "valence_top_at": "near k = (−0.22, 0.23, 0.48)", "distance_to_the_next_valence_band_eV": 0.05}, "ground_state": {"method": "r²SCAN+rVV10", "program": "dft", "energy_above_hull_meV_per_atom": 214, "magnetic_order": "none"}, "notes_on_the_results": {"notes": ["Electrons, whose edge lies at the zone-boundary point k = (0.5, 0, 0.5): 2.83 mₑ at 16° from b, 13.1 at 8° from a and 180 normal to the ab plane, with a harmonic mean of 6.88. Their density-of-states mass, with all bands and valleys, is 8.33 mₑ. At the edge's own wavevector, the next band lies 0.34 eV higher. Among the states within 0.1 eV of the edge, that vertical distance falls to about 0.09 eV.", "Holes, whose edge lies at a point near k = (−0.22, 0.23, 0.48): 4.90 mₑ at 5° from [110], 14.0 at 12° from [1−10] and 490 normal to the ab plane, with a harmonic mean of 10.8. Their density-of-states mass, with all bands and valleys, is 11.7 mₑ. At the edge's own wavevector, the next band lies 0.26 eV lower. Among the states within 0.1 eV of the edge, that vertical distance falls to about 0.05 eV.", "The remaining notes are on the crystal's structure and ground state.", "Its volume ends 7% smaller than in the measured structure from which it began. The calculation leaves out thermal and zero-point expansion."], "on_the_method": {"known_error": "We have no test on crystals of molecules or on bands as narrow as its electrons' and holes', whose masses depend strongly on the functional, and whose real carriers often hop as small polarons."}}, "run_times": {"this_property": ["r²SCAN+rVV10 single point with band energies, 6 runs (60 atoms, 3×3×3 k-mesh): from 17 s (bands at 1 k-point) to 2.4 min (bands at 320 k-points) on 16 vCPUs (Intel Xeon), summing to 7.4 min.", "BoltzTraP2, band interpolation and Boltzmann transport (60 atoms, 8 bands, 386 irreducible k-points): 7 s on 4 vCPUs (AMD EPYC).", "Together these used 2.0 vCPU-hours."]}}